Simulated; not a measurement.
{"formula": "Sr2InGa7", "space_group": "P-4m2", "property": "electric field gradients and quadrupole couplings", "method": {"name": "r²SCAN", "program": "dft", "known_error": "In our tests on 74 crystals, 83 quadrupole couplings of various elements lay typically 10% from the measured ones, and within 25% four times in five, though small ones can be far off."}, "notes": ["The gradients are for atoms at rest. Vzz is the tensor's principal value of largest size. A coupling is the size of eQVzz/h, for the isotope's tabulated quadrupole moment Q (Stone, IAEA, INDC(NDS)-0833, 2021). A site's number counts its element's sites in the structure's order.", "Spin–orbit coupling is left out, which can move the gradients at and beside In. In our tests it moved some heavy elements' by next to nothing, and Bi's in Bi₂Se₃ by over half."], "caution": "Some of these results are doubtful; see the notes after them.", "structure": {"cell": {"a": 4.496, "c": 10.843}, "sites": [["Sr", "2g", 0, 0.5, 0.258], ["In", "1a", 0, 0, 0], ["Ga", "1b", 0.5, 0.5, 0], ["Ga", "1c", 0.5, 0.5, 0.5], ["Ga", "1d", 0, 0, 0.5], ["Ga", "2g", 0, 0.5, 0.6275], ["Ga", "2g", 0, 0.5, 0.8582]], "relaxed_in": "r²SCAN", "starting_structure": "a calculated one from the Alexandria database"}, "values": {"sites": {"Sr": {"Vzz_1e21_V_per_m2": 1.86, "asymmetry": 0.09, "isotope": "87Sr", "quadrupole_coupling_size_MHz": 13.7, "highest_NQR_line_MHz": 2.28}, "In": {"Vzz_1e21_V_per_m2": -9.79, "asymmetry": 0.0, "isotope": "115In", "quadrupole_coupling_size_MHz": 183, "highest_NQR_line_MHz": 30.5}, "Ga1": {"Vzz_1e21_V_per_m2": -5.79, "asymmetry": 0.0, "Vzz_axis": "along c", "isotope": "69Ga", "quadrupole_coupling_size_MHz": 23.9, "highest_NQR_line_MHz": 12.0}, "Ga2": {"Vzz_1e21_V_per_m2": -5.98, "asymmetry": 0.0, "Vzz_axis": "along c", "isotope": "69Ga", "quadrupole_coupling_size_MHz": 24.7, "highest_NQR_line_MHz": 12.4}, "Ga3": {"Vzz_1e21_V_per_m2": -6.36, "asymmetry": 0.0, "Vzz_axis": "along c", "isotope": "69Ga", "quadrupole_coupling_size_MHz": 26.3, "highest_NQR_line_MHz": 13.2}, "Ga4": {"Vzz_1e21_V_per_m2": -1.45, "asymmetry": 0.04, "Vzz_axis": "along c (towards a neighbouring Ga)", "isotope": "69Ga", "quadrupole_coupling_size_MHz": 6.01, "highest_NQR_line_MHz": 3.01}, "Ga5": {"Vzz_1e21_V_per_m2": 2.84, "asymmetry": 0.84, "Vzz_axis": "at right angles to c", "isotope": "69Ga", "quadrupole_coupling_size_MHz": 11.7, "highest_NQR_line_MHz": 6.53}}}, "ground_state": {"method": "r²SCAN", "program": "dft", "energy_above_hull_meV_per_atom": 12, "magnetic_order": "none"}, "notes_on_the_results": {"notes": ["At Ga4, a coarser mesh of k-points changes the gradient by 7%.", "By Löwdin's projections, Ga1's p orbital along the axis of Vzz holds 0.76 electrons, and the two across it 0.60 each on average; Ga2's p orbital along the axis of Vzz holds 0.77 electrons, and the two across it 0.61 each on average; Ga3's p orbital along the axis of Vzz holds 0.78 electrons, and the two across it 0.60 each on average. These counts move charge from anions to cations, so they compare only between sites with like neighbours, and to about 0.03 electron. In our tests an imbalance of under 0.2 electron followed the gradient poorly.", "At Sr and In, a coarser mesh of k-points may change the gradient by up to a quarter, or by 0.04 × 10²¹ V/m² where it is small.", "Where the asymmetry is near 1, Vzz's sign and axis say little."]}, "run_times": {"this_property": ["r²SCAN single point with electric field gradients (10 atoms, 1,800 k-points): 26 s on 16 vCPUs (AMD EPYC).", "r²SCAN single point with electric field gradients (10 atoms, 784 k-points): 49 s on 4 vCPUs (AMD EPYC).", "r²SCAN single point (10 atoms, 384 k-points): 46 s on 4 vCPUs (AMD EPYC).", "Together these used 13 vCPU-minutes."]}}